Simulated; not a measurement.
{"formula": "Ca6RhSb2", "space_group": "P-62m", "property": "a calculation that gave no result", "of": {"calculation": "magnetocrystalline anisotropy", "settings": {"functional": "r2SCAN", "self-consistent": false}}, "method": {"name": "magnetocrystalline anisotropy, for the crystal as relaxed in r²SCAN+rVV10", "program": "dft"}, "notes": ["The remaining notes are on the crystal's structure and ground state.", "r²SCAN+rVV10 can give a metal moments that are too large, or that the real one lacks, and can choose the wrong order."], "structure": {"cell": {"a": 8.207, "c": 4.481}, "sites": [["Ca", "3f", 0.406, 0, 0], ["Ca", "3g", 0.7589, 0, 0.5], ["Rh", "1a", 0, 0, 0], ["Sb", "2d", "1/3", "2/3", 0.5]], "relaxed_in": "r²SCAN+rVV10", "starting_structure": "a calculated one from the Alexandria database"}, "ground_state": {"method": "r²SCAN+rVV10", "program": "dft", "energy_above_hull_meV_per_atom": 38, "magnetic_order": "ferromagnetic"}, "notes_on_the_results": {"notes": ["The anisotropy is not settled, since the spins' response to spin–orbit coupling could not be solved."]}, "run_times": {"this_calculation": ["r²SCAN single point with force-theorem magnetic anisotropy, stopped by an error (9 atoms, 225 k-points, spin-polarised): 66 s on 16 vCPUs (AMD EPYC)."]}}